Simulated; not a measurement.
{"formula": "VAsO4", "space_group": "P2_1/c", "property": "magnetic ordering temperature, exchange couplings and magnons", "method": {"name": "r²SCAN fit to collinear orders' energies, with a classical Monte Carlo", "program": "The DFT code and UppASD 6.0.2", "known_error": "On insulators in our tests, it came within a quarter of the measured ordering temperature for 8 of 17, and was mostly too high."}, "notes": ["The couplings are from the energies of collinear orders, with the relaxed crystal held. 27 runs were made, in cells of up to 48 atoms. The k-meshes have 36 to 72 points.", "The Curie–Weiss temperature is much rougher than an ordering temperature, and can have the wrong sign where couplings compete.", "A coupling's neighbours are the number of such pairs that an atom of its first site has, on average.", "With the same couplings, quantum spins S would have mean-field and Curie–Weiss temperatures (S + 1)/S times as large as these classical ones.", "The remaining notes are on the crystal's structure and ground state.", "r²SCAN can choose the wrong magnetic order, or give one to a crystal that really has none."], "caution": "The crystal's structure or ground state is in some doubt; see the notes after the results.", "structure": {"cell": {"a": 6.412, "b": 5.961, "c": 7.916, "beta": 113.13}, "sites": [["V", "4e", 0.1331, 0.1082, 0.2118], ["As", "4e", 0.294, 0.6013, 0.1441], ["O", "4e", 0.1134, 0.6705, 0.5701], ["O", "4e", 0.1459, 0.0534, 0.7441], ["O", "4e", 0.2879, 0.4871, 0.9496], ["O", "4e", 0.449, 0.1691, 0.2068]], "relaxed_in": "r²SCAN", "starting_structure": "a calculated one from the Materials Project"}, "values": {"curie_temperature_K": 41, "mean_field_temperature_K": 58, "curie_weiss_temperature_K": 58, "model_keeps_the_order": true, "magnon_bandwidth_meV": 23, "spin_wave_stiffness_meV_Å2": 41, "exchange_stiffness_pJ_per_m": 0.47, "mean_spins_with_what_they_induce_μB": {"V": 2.0}, "chief_couplings": [{"pair": "V–V", "distance_Å": 3.36, "neighbours": 1, "J_meV": 3.88}, {"pair": "V–V", "distance_Å": 3.6, "neighbours": 2, "J_meV": 1.94}, {"pair": "V–V", "distance_Å": 4.3, "neighbours": 2, "J_meV": 0.48}, {"pair": "V–V", "distance_Å": 5.27, "neighbours": 1, "J_meV": 2.48}, {"pair": "V–V", "distance_Å": 5.4, "neighbours": 2, "J_meV": -0.27}, {"pair": "V–V", "distance_Å": 5.61, "neighbours": 1, "J_meV": 0.28}, {"pair": "V–V", "distance_Å": 5.61, "neighbours": 1, "J_meV": 0.1}, {"pair": "V–V", "distance_Å": 5.82, "neighbours": 2, "J_meV": 1.66}, {"pair": "V–V", "distance_Å": 5.96, "neighbours": 2, "J_meV": 0.14}, {"pair": "V–V", "distance_Å": 6.3, "neighbours": 2, "J_meV": 0.1}, {"pair": "V–V", "distance_Å": 6.92, "neighbours": 1, "J_meV": 0.04}, {"pair": "V–V", "distance_Å": 7.19, "neighbours": 1, "J_meV": 0.05}]}, "ground_state": {"method": "r²SCAN", "program": "dft", "energy_above_hull_meV_per_atom": 164, "magnetic_order": "ferromagnetic"}, "notes_on_the_results": {"notes": ["They are fitted to E = −Σ J e·e over pairs of unit vectors, so a positive J favours parallel spins. There are 16 couplings, out to 7.4 Å, which take in those of longer bonds. Of the couplings, 4 are too small to tell from none, and taken as none. The fit misses the energies by 0.03 meV per spin, where those energies span 11 meV per spin.", "All of one atom's couplings add up to: V +14.9 meV.", "In the model this order is stable against every small turn, so no spiral, canting or other order lies lower.", "The magnons are from linear spin-wave theory without anisotropy. Their stiffness is the geometric mean of three principal values that run from 20 to 74 meV Å².", "The remaining notes are on the crystal's structure and ground state.", "Another structure of this formula, one built by analogy with a form of VPO₄, in space group Cmcm, lies 90 meV per atom below the crystal.", "Without a U, the gap in r²SCAN of a compound with moments on an open d shell can be several times too narrow."]}, "run_times": {"this_property": ["r²SCAN single point, 27 runs (spin-polarised): from 19 s to 89 s (both of those: 48 atoms, 36 k-points) on 16 vCPUs, summing to 18 min.", "UppASD, classical Heisenberg Monte Carlo temperature scan with the model's ground state and spin waves (4 spins and 36 couplings per cell, supercells of some thousands of spins): 20 s on 16 vCPUs (AMD EPYC).", "Together these used 4.9 vCPU-hours."]}}